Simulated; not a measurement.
{"title": "Selective deposition: the packing of a layer of BuPO₃H₂ [butylphosphonic acid] on amorphous Ta₂O₅ with 4.7 OH per nm²", "series": [{"series": "Selective deposition: a layer of BuPO₃H₂ [butylphosphonic acid] on each surface", "what_changes": "the surface"}, {"series": "Selective deposition: a layer of each inhibitor on amorphous Ta₂O₅ with 4.7 OH per nm²", "what_changes": "the inhibitor"}], "layer": "a layer of PC₄H₁₀O₃ from BuPO₃H₂, held by O–Ta bonds, in place of some of the face's OH", "equation": "BuPO₃H₂ + OH* → PC₄H₁₀O₃* + H₂O", "notation": "A star marks what is bound to the surface.", "method": {"slab": "The slab was cut from a glass that the learned potential PET-MAD-S 1.6 quenched from the melt, and that r²SCAN+rVV10 relaxed to zero stress. Its lower part is held, and carries three split water molecules. That potential placed the water, and annealed the slab, and r²SCAN+rVV10 then chose among several forms. For this record DFT relaxed all but the 49 held atoms of the slab's 102 (Ta₂₄H₁₂O₆₆), in a periodic cell of 11.13 by 11.42 Å at 92° (1.27 nm²) that is 35 Å high.", "dft": "Plane-wave PAW DFT, with a cutoff of 540 eV (around which the plane waves fade out), the Γ point alone, Gaussian smearing of 0.01 eV and a dipole correction. Each gas is one molecule in a box, at the same cutoff. Structures were converged on r²SCAN+rVV10's own forces, nearly always to 0.04 eV/Å, and to 0.1 unless a doubt says otherwise, by our optimiser, in which a learned potential only chooses the next point. Each energy is then a single point with a search for lower electronic states, magnetic ones included. The values in HSE06-D3(BJ), optB88-vdW, rev-vdW-DF2 and ωB97M-V are such single points on r²SCAN+rVV10's structures, and not those methods' own minima or saddles.", "form": "Its form is the product of a first reaction on the clean face: condensation of its O–H with the face's O–H group. Our rule on r²SCAN+rVV10's rates picked it as the likeliest to last, of the forms that were calculated.", "search": "Molecules were added one at a time, from 477 starts in all, which the potential PET-MAD (PET-MAD-S 1.6, learned from r²SCAN without spin), with D3(BJ) added, relaxed and ranked. In that search each took the lowest site that was left, and the earlier ones kept theirs, though DFT may have preferred other sites at each coverage. The best were also annealed from 450 K with a second learned potential. At each listed coverage DFT took a few steps from the best few of each search, and relaxed the lowest. A lower packing may exist.", "lower_forms": "In r²SCAN+rVV10, the search for a precursor's reactions on this layer found the cell with 5 molecules 0.04 eV lower, the cell with 6 molecules 0.13 eV lower and the layer with a hole 0.26 eV lower. DFT relaxed each such form, in which molecules or protons have moved. The energies below are the lowest forms', but the structures, their other properties and the run times are the first search's. ωB97M-V wasn't run on all those forms, so some energies lack it."}, "known_errors": ["This method's transition states missed our check against measurements: r²SCAN+rVV10 put 18 of 19, mostly of small molecules on silicon and metals, lower against the gas than experiments do, and was off by 0.38 eV on average (76% of their mean size, or 3.7 decades in a rate at 250 °C), and rev-vdW-DF2 by 0.30 eV (59%). A second check judged r²SCAN+rVV10's mean errors by pass marks that we fixed beforehand. Its measurements are mostly of small molecules, and its desorptions mostly of weakly bound ones, near 200 K. The 55 free-energy barriers to desorption from metals were 22% off, mostly too high, which passes, but is no better than guessing one value for all (rev-vdW-DF2 was 30% off, mostly too low, and misses). Without Au and Ag r²SCAN+rVV10's error is 32%, which would miss. The 31 on bare oxides and graphite were 18% off, which passes (rev-vdW-DF2 was 29% off, and misses). The 20 prefactors of desorption were 1.5 decades off, mostly too high, which only just passes, but is no better than guessing one value for all. The 16 free-energy barriers to a first reaction on metals were 26% off, mostly too low, which misses (rev-vdW-DF2 was 26% off, mostly too low, and misses). The 14 free-energy barriers to a layer's decomposition on metals were 51% off, mostly too high, which misses, and is no better than guessing one value for all (rev-vdW-DF2 was 50% off, and misses). The worst was four times too high, in a perfect layer that left its fragments no free site, and 3 more layers gave no value. The 10 chances that a precursor reacts at a collision were 4.2 decades off, too high in 8, which misses, and is no better than guessing one value for all (rev-vdW-DF2 was 4.0 decades off, too high in 8, and misses). About half of those references are our estimates from the dose that saturates a face, whereas the calculation is for its best site. The 12 chances that H₂ or CH₄ reacts at a collision with a metal were 1.6 decades off, too high in 12, which passes (rev-vdW-DF2 was 1.0 decades off, too high in 10, and passes). The 43 full layers' densities were 27% off, which misses. On metals the outcome was right for 42 of 43 molecules that react on heating, and 18 of 27 that leave whole, which misses. Another 5 of its slowest cases hadn't ended. No rate was checked for a precursor of Mo, Ru or Hf, on a native oxide, or for any precursor on a layer.", "Of 30 random early layers that were searched again, twice as hard and from another seed, 28 (nine on conductors) were compared in r²SCAN+rVV10, as the other two had since been given another form. The full layer's count changed in 10 (36%), by one molecule in seven and by two in three, so its density is rough. At the same coverage the mean energy of adding moved by 0.05 eV on average (4% of its mean size), either way. The first molecule's moved by over 0.1 eV in five, and by 0.69 eV (32%) at most.", "This is one patch of 1.3 nm² of one glass, whose sites differ from each other and from other patches'.", "Every molecule takes one form, that of the first on the clean face, and counts only if it lies about as close to the face as that. Later reactions, such as further bonds to the face or cross-links, are left out, as are the barriers to adding each molecule. The cell holds a whole number of molecules, so the density comes in steps of 0.79 per nm². A real layer has disorder and gaps that so small a cell can't show.", "Energies are electronic ones, extrapolated to no smearing, with no zero-point, thermal or entropy terms and no spin–orbit coupling. They hold for this slab and coverage, and the slab's size wasn't varied for this case.", "These are calculated steps on ideal slabs, and no forecast of whether or where a film grows, even where the methods agree. A rule that we built on such steps called 22 of 50 published cases of selective deposition rightly (44%), where always saying “no selectivity” gets 25.", "The Ta₂O₅ slab isn't in its lowest form. The values here count from the slab as it was prepared, unless they say otherwise."], "doubts": ["Some of these results are doubtful; see the notes after them."], "coverages": {"about": "An energy of adding is the equation's, for each molecule that was added since the row before, and is negative where that is favourable. Heights are those of each molecule's top atom above the clean face's four highest heavy atoms. The hidden share and the widest opening (a circle's diameter) are of the molecules' van der Waals spheres, seen from straight above. The spacing is the mean distance to the nearest molecule's foot. Charges are Bader's, for each molecule's largest fragment. All but the energies are r²SCAN+rVV10's.", "in_order": [{"molecules": 0, "per_nm2": 0.0, "protons_on_the_face": {"O–H": 6}, "dipole_e_Å": 0.37, "levels_from_the_vacuum_eV": {"highest_filled": -6.64, "lowest_empty": -2.87}}, {"molecules": 1, "per_nm2": 0.8, "energy_of_adding_eV": {"r²SCAN+rVV10": -1.52, "rev-vdW-DF2": -1.37, "optB88-vdW": -1.64, "HSE06-D3(BJ)": -1.72, "ωB97M-V": -1.68}, "bonds_to_the_face": {"O–Ta": {"for_each_molecule": 2.0, "mean_Å": 2.13}}, "heights_Å": [1.8], "spacing_Å": 11.1, "hidden_share": 0.32, "widest_opening_Å": 7.5, "charge_e": -0.66, "protons_on_the_face": {"O–H": 5}, "dipole_e_Å": 0.34, "levels_from_the_vacuum_eV": {"highest_filled": -6.73, "lowest_empty": -2.95}}, {"molecules": 2, "per_nm2": 1.6, "bonds_to_the_face": {"O–Ta": {"for_each_molecule": 1.5, "mean_Å": 2.07}}, "heights_Å": [2.3, 3.5], "spacing_Å": 4.7, "hidden_share": 0.6, "widest_opening_Å": 5.7, "charge_e": -0.66, "protons_on_the_face": {"O–H": 4}, "dipole_e_Å": 0.04, "levels_from_the_vacuum_eV": {"highest_filled": -7.17, "lowest_empty": -3.37}}, {"molecules": 3, "per_nm2": 2.4, "bonds_to_the_face": {"O–Ta": {"for_each_molecule": 1.7, "mean_Å": 2.1}}, "heights_Å": [2.7, 4.1, 5.4], "spacing_Å": 4.1, "hidden_share": 0.82, "widest_opening_Å": 2.2, "charge_e": -0.68, "protons_on_the_face": {"O–H": 3}, "dipole_e_Å": 0.34, "levels_from_the_vacuum_eV": {"highest_filled": -6.74, "lowest_empty": -2.94}}, {"molecules": 4, "per_nm2": 3.1, "bonds_to_the_face": {"O–Ta": {"for_each_molecule": 1.8, "mean_Å": 2.12}, "P–Ta": {"for_each_molecule": 0.2, "mean_Å": 2.79}}, "hydrogen_bonds": {"its O–H to the face's O": {"for_each_molecule": 0.2, "mean_Å": 1.87}}, "heights_Å": [2.6, 4.5, 5.7, 6.2], "spacing_Å": 3.7, "hidden_share": 0.89, "widest_opening_Å": 2.2, "charge_e": -0.66, "protons_on_the_face": {"O–H": 2}, "dipole_e_Å": 0.55, "levels_from_the_vacuum_eV": {"highest_filled": -6.43, "lowest_empty": -2.65}}, {"molecules": 5, "per_nm2": 3.9, "bonds_to_the_face": {"O–Ta": {"for_each_molecule": 1.6, "mean_Å": 2.1}}, "hydrogen_bonds": {"the face's O–H to its O": {"for_each_molecule": 0.2, "mean_Å": 2.26}}, "heights_Å": [4.6, 5.5, 5.5, 5.9, 7.0], "spacing_Å": 4.0, "hidden_share": 0.98, "widest_opening_Å": 0.5, "charge_e": -0.68, "protons_on_the_face": {"O–H": 1}, "dipole_e_Å": 0.57, "levels_from_the_vacuum_eV": {"highest_filled": -6.43, "lowest_empty": -2.59}}, {"molecules": 6, "per_nm2": 4.7, "is": "the full layer", "bonds_to_the_face": {"O–Ta": {"for_each_molecule": 1.7, "mean_Å": 2.09}}, "hydrogen_bonds": {"its O–H to the face's O": {"for_each_molecule": 0.2, "mean_Å": 2.28}}, "heights_Å": [5.4, 5.8, 6.4, 6.7, 7.1, 7.1], "spacing_Å": 3.4, "hidden_share": 0.98, "widest_opening_Å": 0.8, "charge_e": -0.67, "dipole_e_Å": 0.81, "levels_from_the_vacuum_eV": {"highest_filled": -6.03, "lowest_empty": -2.35}}]}, "full_layer": {"criterion": "By our own criterion the layer is full once further molecules would each gain over 1.2 eV less than the first, on average. That includes 0.2 eV, as its first molecule lies deeper than in the separate calculation on the clean face. The rest is, roughly and within bounds of our own, how much more weakly a molecule could bind and still be taken up and stay at 200 °C.", "molecules": 6, "per_nm2": 4.7, "beyond": "The search saw no open site left of the sort that this form needs.", "count_by_each_method_among_the_listed_coverages": {"r²SCAN+rVV10": 6, "rev-vdW-DF2": 6, "optB88-vdW": 6, "HSE06-D3(BJ)": 6}}, "values": [{"quantity": "the energy of adding the first molecule", "eV": {"r²SCAN+rVV10": -1.52, "rev-vdW-DF2": -1.37, "optB88-vdW": -1.64, "HSE06-D3(BJ)": -1.72, "ωB97M-V": -1.68}, "agreement": "The slab's 5 methods with dispersion agree on the sign, and span 0.35 eV, or 23% of r²SCAN+rVV10's value."}, {"quantity": "the mean energy of adding a molecule, up to the full layer", "eV": {"r²SCAN+rVV10": -1.22, "rev-vdW-DF2": -1.09, "optB88-vdW": -1.31, "HSE06-D3(BJ)": -1.34, "ωB97M-V": -1.3}, "agreement": "The slab's 5 methods with dispersion agree on the sign, and span 0.25 eV, or 20% of r²SCAN+rVV10's value."}], "structure": {"about": "The full layer as r²SCAN+rVV10 relaxed it, in Å, without the hydrogens on carbon. The vacuum lies along +z.", "cell_in_the_plane": [[11.13, 0.0], [-0.44, 11.41]], "molecules": ["C 0.51 5.06 21.94; C 1.12 5.04 20.55; C 0.55 3.93 19.68; C 1.18 3.87 18.29; P 0.41 4.94 17.09; O 1.37 5.07 15.92; O -0.93 4.26 16.78; O 0.04 6.32 17.72; H 0.76 7.01 17.68", "C 3.93 1.34 22.72; C 3.61 1.93 21.35; C 3.83 0.92 20.23; C 3.33 1.42 18.88; P 3.39 0.17 17.60; O 2.80 0.69 16.28; O 4.83 -0.36 17.44; O 2.45 -0.89 18.23; H 2.36 -1.85 17.89", "C 8.45 3.44 23.50; C 8.60 2.99 22.06; C 7.69 1.81 21.72; C 7.80 1.33 20.27; P 7.13 2.44 19.02; O 8.24 3.08 18.19; O 6.14 1.71 18.11; O 6.34 3.47 19.88; H 6.09 4.37 19.45", "C 11.03 11.00 22.22; C 10.92 11.66 20.86; C 10.18 10.80 19.86; C 10.03 11.46 18.48; P 8.84 10.59 17.46; O 7.39 11.00 17.73; O 9.19 10.79 15.99; O 9.06 9.11 17.90; H 8.28 8.55 17.68", "C 8.04 8.68 23.06; C 8.66 7.78 22.00; C 7.71 7.51 20.85; C 8.31 6.61 19.77; P 7.18 6.28 18.42; O 7.88 5.46 17.38; O 5.88 5.69 18.93; O 6.87 7.73 17.85; H 6.04 7.82 17.32", "C 3.20 8.68 23.36; C 3.98 8.82 22.06; C 3.22 8.31 20.84; C 4.06 8.47 19.58; P 3.38 7.70 18.11; O 1.95 8.06 17.82; O 4.34 8.12 16.96; O 3.46 6.15 18.30; H 4.40 5.86 18.50"], "atoms_of_the_face_that_they_are_bonded_to": "Ta 3.46 0.35 14.33; Ta 8.20 10.01 14.33; Ta 8.33 3.77 16.17; Ta 1.41 5.67 13.91; Ta 6.45 0.56 16.43; Ta 4.08 8.20 14.92"}, "notes_on_the_results": {"doubts": ["Its first molecule's energy is -1.52 eV in r²SCAN+rVV10, where the separate calculation of its reactions on the clean face gave -0.89, at another site or in another pose or cell."]}, "run_times": ["search for a layer's packing with the learned potential PET-MAD and D3(BJ), 7 runs (120 to 228 atoms): 5 to 722 s each on 32 vCPUs (AMD EPYC, Intel Xeon).", "r²SCAN+rVV10 relaxation, with the learned potential PET-MAD choosing the steps, 3 runs (102 to 182 atoms): 23 to 328 s each on 16 vCPUs (AMD EPYC, Intel Xeon).", "r²SCAN+rVV10 single point, with a search for lower electronic states, 9 runs (102 to 198 atoms): 93 to 238 s each on 16 vCPUs (AMD EPYC, Intel Xeon).", "anneals by molecular dynamics, and relaxations with a learned potential, and not DFT, 6 runs (118 to 198 atoms): 33 to 107 s each on one shared H100.", "r²SCAN+rVV10 start of a relaxation, with the learned potential PET-MAD choosing the steps, 30 runs (118 to 198 atoms): 44 to 213 s each on 16 vCPUs (AMD EPYC, Intel Xeon).", "r²SCAN+rVV10 relaxation of a molecule in the DFT code, with the learned potential PET-MAD choosing the steps, 2 runs (3 to 19 atoms): 16 to 40 s each on 8 vCPUs (AMD EPYC).", "r²SCAN+rVV10 single point of a molecule in the DFT code, with a search for lower electronic states, 2 runs (3 to 19 atoms): 14 to 58 s each on 8 vCPUs (AMD EPYC).", "search for a layer's weakest molecule with the learned potential PET-MAD and D3(BJ) (210 atoms): 235 s on 16 vCPUs (AMD EPYC).", "rev-vdW-DF2 single point, with a search for lower electronic states, 8 runs (102 to 198 atoms): 62 to 137 s each on 16 vCPUs (AMD EPYC, Intel Xeon).", "optB88-vdW single point, with a search for lower electronic states, 8 runs (102 to 198 atoms): 50 to 131 s each on 16 vCPUs (AMD EPYC).", "HSE06-D3(BJ) single point, with a search for lower electronic states, 8 runs (102 to 198 atoms): 389 to 693 s each on 16 vCPUs (AMD EPYC, Intel Xeon).", "ωB97M-V single point, with a search for lower electronic states (102 atoms): 54 s on one H100.", "ωB97M-V single point, with a search for lower electronic states, 7 runs (118 to 198 atoms): 1,816 to 2,607 s each on 16 vCPUs (AMD EPYC).", "rev-vdW-DF2 single point of a molecule in the DFT code, with a search for lower electronic states, 2 runs (3 to 19 atoms): 12 to 37 s each on 8 vCPUs (AMD EPYC).", "optB88-vdW single point of a molecule in the DFT code, with a search for lower electronic states, 2 runs (3 to 19 atoms): 13 to 42 s each on 8 vCPUs (AMD EPYC).", "HSE06-D3(BJ) single point of a molecule in the DFT code, with a search for lower electronic states (19 atoms): 9 s on one H200.", "ωB97M-V single point of a molecule in the DFT code, with a search for lower electronic states (19 atoms): 14 s on one H200.", "HSE06-D3(BJ) single point of a molecule in the DFT code, with a search for lower electronic states (3 atoms): 13 s on 8 vCPUs (AMD EPYC).", "ωB97M-V single point of a molecule in the DFT code, with a search for lower electronic states (3 atoms): 38 s on 8 vCPUs (AMD EPYC)."]}